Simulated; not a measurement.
{"formula": "Tl4O3", "space_group": "P2_1/m", "property": "lattice thermal conductivity", "of": {"temperature_K": 300}, "method": {"name": "the phonons' Boltzmann equation with three-phonon, four-phonon and isotope scattering, and wave-like tunnelling between branches, on forces from r²SCAN+rVV10", "program": "The DFT code, phono3py 4.13 and FourPhonon 1.3, with our own scripts for the force constants", "known_error": "In our tests near 300 K, some in PBEsol, crystals that were too anharmonic for this method or had imaginary modes came out at 0.3 to 4 times the measured value."}, "notes": ["An element's sites are numbered in the order in which the structure lists them.", "Wavevectors q are in the reciprocal axes of the conventional cell.", "The vibrations are calculated without spin–orbit coupling, which can shift them with such heavy atoms."], "caution": "Some of these results are doubtful; see the notes after them.", "structure": {"cell": {"a": 7.572, "b": 3.473, "c": 10.874, "beta": 109.25}, "sites": [["Tl", "2e", 0.075, 0.25, 0.3912], ["Tl", "2e", 0.2763, 0.25, 0.8671], ["Tl", "2e", 0.5663, 0.25, 0.3668], ["Tl", "2e", 0.8044, 0.25, 0.8552], ["O", "2e", 0.1354, 0.25, 0.6111], ["O", "2e", 0.7213, 0.25, 0.5984], ["O", "2e", 0.9767, 0.25, 0.174]], "relaxed_in": "r²SCAN+rVV10", "starting_structure": "a calculated one from the Materials Project"}, "values": {"conductivity_W_per_m_K": null}, "ground_state": {"method": "r²SCAN+rVV10", "program": "dft", "energy_above_hull_meV_per_atom": 0, "magnetic_order": "none"}, "notes_on_the_results": {"notes": ["The conductivity isn't settled, since at 300 K the calculated widths of its phonons are on average 9.8% of their frequencies, and we trust this perturbation theory only up to 8%. The fitted force constants give no imaginary phonon.", "Much of the heat would pass by tunnelling between modes, which this method overestimates in a crystal of weakly bound layers, chains or molecules. The solution itself came to 0.77 W/(m K), as a mean over directions. That and the figures below may be far off, and count as no values. In our tests, crystals that were too anharmonic mostly came out at 0.4 to 0.9 times their measured conductivities, but CuI at 4 times. The force constants were fitted to the forces in 100 randomly displaced supercells, with Born charges found by perturbation theory with r²SCAN.", "By direction, the solution came to 0.61 W/(m K) along a, 1.19 along b and 0.53 along c, and its principal values are 0.52, 0.61 and 1.19. The lowest lies 6° from the normal to a and b. The lowest isn't settled, since much of it is tunnelling between modes, which this method overestimates across weakly bound layers or chains. The middle principal value, 0.61, may be too high, since 48% of it is tunnelling between modes, which this method overestimates across weakly bound chains or molecules.", "The heat capacity is 2.00 MJ/(m³ K). In displacements as large as classical thermal motion's, the cubic forces are 24% of the harmonic ones. The strongest bonds set that figure, which says little of a loosely held atom. Over all the modes, most of which carry little heat, the phonons' widths are on average 9.8% of their frequencies. Four-phonon collisions make 22% of the scattering of those that carry the heat.", "Half of the heat is carried by phonons below 45 cm⁻¹, and nine tenths below 284, in a spectrum that reaches 430 and whose widest gap runs from 149 to 173. Half is carried by free paths of over 1.9 nm, in modes that hold 5.1% of the heat capacity. Half is carried by phonons that are faster than 1.1 km/s, and half by those that live longer than 2.2 ps. These medians follow whichever modes still carry the heat, so more scattering can raise them.", "By frequency, in steps of 50 cm⁻¹ from zero, the shares of the heat are 55, 22, 5, 1, 5, 3 and 5%, with 4% above 350. By branch, counted from the lowest at each wavevector, the first 6 carry 14, 15, 10, 2, 3 and 2%, and the other 36 together 53%.", "These are the 8 modes with the largest shares of the heat on this mesh of 595 wavevectors, each with its number of equivalent wavevectors, its frequency, speed and lifetime, and their joint share: branch 3 at q = (0, 1/17, 0), ×2, 16 cm⁻¹, 2.7 km/s, 14 ps, 1.9%; branch 1 at q = (0, 1/17, 0), ×2, 6 cm⁻¹, 1.2 km/s, 69 ps, 1.9%; branch 1 at q = (0, 0, 1/5), ×2, 7 cm⁻¹, 0.93 km/s, 82 ps, 1.6%; branch 1 at q = (1/7, 1/17, 0), ×4, 10 cm⁻¹, 1.2 km/s, 26 ps, 1.4%; branch 2 at q = (0, 0, 1/5), ×2, 8 cm⁻¹, 1.1 km/s, 51 ps, 1.4%; branch 2 at q = (1/7, 0, 0), ×2, 9 cm⁻¹, 1.3 km/s, 35 ps, 1.3%; branch 1 at q = (1/7, 0, 0), ×2, 8 cm⁻¹, 1.2 km/s, 43 ps, 1.3%; branch 2 at q = (1/7, 1/17, −1/5), ×4, 14 cm⁻¹, 1.4 km/s, 19 ps, 1.3%. The modes nearest Γ also stand for the longer waves that the mesh misses, so their shares, and those of the lowest frequencies, depend on the mesh. The four-phonon rates are sampled at random, so the lifetime and share of a mode that is scattered mostly that way can be far off.", "It would be 23% higher without four-phonon scattering, the same with one isotope of each element, and 1% lower by relaxation times, which treat every collision as resisting the flow. Tunnelling between modes gives 42% of it, or 0.32 W/(m K), which is left out of the shares of the heat above. Our own correction for the longest sound waves, which phono3py's mesh samples poorly, gives 5% of the conductivity. In grains of 100 nm, whose walls scatter every phonon, it is 0.73 W/(m K), or 95% as much. That includes 0.32 W/(m K) of tunnelling, which was calculated again with the walls' scattering added to the modes' widths. Of the heat in those grains, tunnelling aside, half is carried below 49 cm⁻¹ and nine tenths below 297, and the lowest three branches carry 34%. Tunnelling isn't calculated again for the mean values without four-phonon scattering and with one isotope of each element, but is held at 0.32 W/(m K).", "By the fitted force constants, the lowest optical mode at Γ is 29 cm⁻¹, with 95% of its kinetic energy on Tl (43% on Tl3 and 27% on Tl4); and the lowest mode of the waves that double the cell, at q = (0, 0, 1/2), is 12 cm⁻¹, moving the atoms mostly along b, with 94% of its kinetic energy on Tl (28% on Tl3 and 27% on Tl1). Under 40 cm⁻¹ the fit can be off by tens of cm⁻¹, and can hide a weak instability. A mode can be low because its atoms are heavy, so these shares needn't show which atom is held most loosely.", "At 300 K its phonons are strongly damped. Heat then also shifts their frequencies, which is left out, and can change the value by a third or more.", "Its harmonic spectrum, by frozen waves, leaves it unsettled whether any mode is imaginary.", "The remaining notes are on the crystal's structure and ground state.", "At its size, the gap in r²SCAN+rVV10 is typically 20 to 40% too narrow, by our tests, and can be under half the real one."]}, "run_times": {"this_property": ["Drawing of randomly displaced supercells: 2 s on 4 vCPUs (AMD EPYC).", "r²SCAN+rVV10 single point, 104 runs: from 6 s (42 atoms, 2×2×2 k-mesh) to 34 s (70 atoms, 18 k-points) on 16 vCPUs, summing to 25 min.", "r²SCAN DFPT permittivity and Born charges with their ground state (14 atoms, 96 k-points, further k-points of its own for the field's response): 2.0 min on 16 vCPUs (AMD EPYC).", "phono3py and FourPhonon, phonon Boltzmann transport with three-phonon scattering and randomly sampled four-phonon processes, after a fit of force constants to given forces (14 atoms, 595 three-phonon q-points): 6.0 min on 16 vCPUs (AMD EPYC).", "Together these used 8.8 vCPU-hours."]}}